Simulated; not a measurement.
{"material": "ZrOs₂ on diamond(111)", "family": "contacts to diamond", "design": {"semiconductor": "diamond", "face": "(111)", "contact": "ZrOs2", "termination": null}, "name": "ZrOs₂ on diamond(111)", "semiconductor": "diamond", "semiconductor_face": "(111)", "contact": "ZrOs2", "contact_structure": "relaxed from COD 1539255", "contact_space_group": "P6_3/mmc", "spin": "none, so any magnetic order is left out", "terminating_element": null, "segregated_element": null, "method": "Periodic cells of alternating semiconductor and contact, each with two interfaces and its own orientation of the contact, which takes the strain. The learned potential PET-MAD chose each cell's endings and arrangement. Our DFT code then relaxed all but the semiconductor's middle in r²SCAN (PAW, 480 eV). A barrier joins r²SCAN's Fermi level to the bulk's HSE06 band edges through the electrostatic potential in that middle, with spin–orbit coupling in the valence edge. It and the interface energy are means of the cell's two interfaces. The interface energy is against the bulk semiconductor and the strained contact, whose strain energy is the learned potential's, at the chemical potentials given, which are in the middle of any range that is left free, and against the pure element for any added atoms. That with no reservoir has each cell at the potentials that favour it least, of those that the two crystals allow. A relaxation has settled once its forces are under 0.12 eV/Å and the next step promises under 0.03 eV, or once they are under 0.35 eV/Å and two steps have gained under 0.03 eV.", "check_against_measurements": {"summary": "This method failed its comparison with measurements on such contacts. Against published hole barriers of 38 contacts on bare or terminated diamond, it was 0.62 eV off (root mean square), and 0.31 eV too high on average. The difference between two contacts or terminations was 0.66 eV off, which ties with the 0.67 eV of predicting none. Compounds and interface energies are unchecked. That comparison came before terminated faces were made to keep their order, and a rerun of most of those cases was no better. The calculated gap is 5.30 eV, against a measured 5.47 (as quoted by Baumann and Nemanich, Journal of Applied Physics 83, 2072, 1998). So these values are this method's, and aren't known to be a real contact's.", "properties": {}}, "notes": ["every interface is clean and at 0 K; the search lets the outer 3 to 4 Å of each crystal mix, which for a reactive metal can take up most or all of the contact, as that may be only 11 Å thick", "the search is short and can miss the lowest arrangement, and the barriers have no image lowering or band bending", "the k-mesh is shifted to leave out the zone's centre, so states at a band's very edge aren't sampled; a negative barrier means that the Fermi level lies in the band, and its size is rough", "VASP supplied the band edges' small steps from the k-mesh to the true extrema, and the spin–orbit shift"], "electron_barrier_eV": 4.08, "hole_barrier_eV": 1.21, "hse06_band_gap_eV": 5.3, "interface_energy_J_per_m2": 3.39, "interface_energy_with_no_reservoir_J_per_m2": 3.68, "values_are": "means over the cells", "cells_without_a_result": 0, "barrier_standard_error_eV": 0.14, "barrier_standard_error_is": "from these cells' scatter", "chemical_potentials_against_the_elements_eV": {"C": 0.0, "Zr": -0.65, "Os": -0.32}, "cells": [{"contact_face": "(0001)", "contact_strains_percent": [-3.1, -3.1], "area_angstrom2": 22.0, "formula": "C80Os17Zr10", "electron_barrier_eV": 4.22, "hole_barrier_eV": 1.08, "interface_energy_J_per_m2": 3.06, "k_mesh": [6, 6, 1], "largest_force_eV_per_angstrom": 0.262, "relaxation_settled": true, "thickest_mixed_layer_angstrom": 0.0, "contact_atoms": 27, "contact_atoms_over_3.6_angstrom_from_the_semiconductors": 21, "structure_from_the_learned_potential": {"lattice_angstrom": [[5.035, 0.0, 0.0], [-2.518, 4.361, 0.0], [2.511, -1.462, 40.835]], "species": ["Os", "Os", "Os", "Zr", "Os", "Zr", "C", "C", "C", "C", "C", "C", "C", "C", "C", "C", "C", "C", "C", "C", "C", "C", "C", "C", "C", "C", "C", "C", "C", "C", "C", "C", "C", "C", "C", "C", "C", "C", "C", "C", "C", "C", "C", "C", "C", "C", "C", "C", "C", "C", "C", "C", "C", "C", "C", "C", "C", "C", "C", "C", "C", "C", "C", "C", "C", "C", "C", "C", "C", "C", "C", "C", "C", "C", "C", "C", "C", "C", "C", "C", "C", "C", "C", "C", "C", "C", "Zr", "Os", "Zr", "Os", "Os", "Os", "Zr", "Os", "Zr", "Os", "Os", "Os", "Zr", "Os", "Zr", "Os", "Os", "Os", "Zr", "Os", "Zr"], "cartesian_positions_angstrom": [[2.522, 1.486, -14.852], [-1.278, 3.632, -14.849], [1.285, 3.632, -14.853], [0.007, 1.463, -12.773], [2.525, 0.008, -12.746], [2.524, 2.916, -12.319], [2.525, 0.005, -10.577], [0.006, 0.028, -10.513], [-1.238, 2.173, -10.514], [1.247, 2.173, -10.517], [3.779, 0.728, -10.035], [1.27, 0.728, -10.035], [0.005, 2.915, -10.035], [2.523, 2.912, -10.023], [3.773, 0.727, -8.47], [1.264, 0.726, -8.47], [0.002, 2.915, -8.469], [2.518, 2.911, -8.462], [0.002, 1.457, -7.962], [-1.254, 3.639, -7.96], [2.519, 1.454, -7.958], [1.259, 3.641, -7.958], [-0.0, 1.458, -6.418], [2.517, 1.46, -6.414], [-1.26, 3.642, -6.415], [1.26, 3.643, -6.412], [2.517, 0.008, -5.904], [-1.261, 2.186, -5.902], [1.259, 2.188, -5.902], [-0.0, 0.006, -5.9], [2.519, 0.003, -4.362], [3.78, 2.179, -4.361], [5.036, 0.003, -4.361], [1.257, 2.18, -4.361], [1.259, 0.727, -3.848], [-0.0, 2.91, -3.842], [3.779, 0.726, -3.85], [2.518, 2.909, -3.852], [1.259, 0.727, -2.313], [0.0, 2.907, -2.313], [3.777, 0.727, -2.313], [2.518, 2.907, -2.313], [2.518, 1.454, -1.799], [1.259, 3.634, -1.799], [0.0, 1.454, -1.799], [-1.259, 3.634, -1.799], [2.518, 1.454, -0.257], [1.259, 3.634, -0.257], [0.0, 1.454, -0.257], [-1.259, 3.634, -0.257], [-1.259, 2.18, 0.257], [-2.518, 4.361, 0.257], [1.259, 2.18, 0.257], [0.0, 4.361, 0.257], [-1.259, 2.18, 1.799], [-2.518, 4.361, 1.799], [1.259, 2.18, 1.799], [0.0, 4.361, 1.799], [0.0, 2.907, 2.313], [1.259, 0.727, 2.313], [2.518, 2.907, 2.313], [3.777, 0.727, 2.313], [0.002, 2.904, 3.843], [1.257, 0.73, 3.845], [2.513, 2.91, 3.85], [3.774, 0.729, 3.855], [-1.258, 3.636, 4.365], [-0.002, 1.453, 4.365], [2.512, 1.454, 4.359], [1.253, 3.638, 4.361], [2.52, 1.468, 5.906], [1.258, 3.639, 5.902], [-1.26, 3.64, 5.906], [-0.004, 1.46, 5.907], [1.26, 2.188, 6.413], [3.778, 2.194, 6.42], [0.002, 0.001, 6.415], [2.519, 0.009, 6.411], [2.52, 0.011, 7.975], [0.004, -0.002, 7.982], [-1.255, 2.191, 7.984], [1.257, 2.188, 7.984], [-0.002, 2.891, 8.472], [1.234, 0.744, 8.472], [3.805, 0.747, 8.471], [2.52, 2.907, 8.509], [2.519, 0.01, 10.268], [2.519, 2.911, 10.688], [0.0, 1.462, 10.738], [2.52, 1.432, 12.798], [-1.238, 3.653, 12.796], [1.241, 3.652, 12.8], [-0.001, 1.463, 14.326], [2.514, 2.914, 15.015], [2.516, 0.007, 15.578], [-1.226, 2.164, 17.187], [-0.002, 0.04, 17.188], [1.223, 2.165, 17.189], [2.516, 0.006, 18.798], [2.514, 2.912, 19.391], [-0.004, 1.46, 19.986], [-1.229, 3.657, 21.595], [2.515, 1.417, 21.595], [1.223, 3.657, 21.597], [-0.003, 1.46, 23.21], [2.512, 2.912, 23.765], [2.514, 0.007, 24.466]]}, "structure_relaxed_in_r2scan": {"lattice_angstrom": [[5.035, 0.0, 0.0], [-2.518, 4.361, 0.0], [2.54, -1.465, 41.043]], "species": ["Os", "Os", "Os", "Zr", "Os", "Zr", "C", "C", "C", "C", "C", "C", "C", "C", "C", "C", "C", "C", "C", "C", "C", "C", "C", "C", "C", "C", "C", "C", "C", "C", "C", "C", "C", "C", "C", "C", "C", "C", "C", "C", "C", "C", "C", "C", "C", "C", "C", "C", "C", "C", "C", "C", "C", "C", "C", "C", "C", "C", "C", "C", "C", "C", "C", "C", "C", "C", "C", "C", "C", "C", "C", "C", "C", "C", "C", "C", "C", "C", "C", "C", "C", "C", "C", "C", "C", "C", "Zr", "Os", "Zr", "Os", "Os", "Os", "Zr", "Os", "Zr", "Os", "Os", "Os", "Zr", "Os", "Zr", "Os", "Os", "Os", "Zr", "Os", "Zr"], "cartesian_positions_angstrom": [[2.505, 1.485, -14.923], [-1.292, 3.63, -14.922], [1.27, 3.628, -14.912], [-0.018, 1.464, -12.742], [2.499, 0.011, -12.778], [2.51, 2.911, -12.358], [2.518, 0.001, -10.563], [-0.001, 0.03, -10.527], [-1.234, 2.167, -10.527], [1.231, 2.167, -10.526], [3.77, 0.724, -10.039], [1.264, 0.724, -10.043], [-0.001, 2.916, -10.04], [2.517, 2.907, -10.063], [3.774, 0.721, -8.473], [1.265, 0.726, -8.478], [0.0, 2.903, -8.476], [2.52, 2.91, -8.477], [0.001, 1.447, -7.97], [-1.253, 3.636, -7.973], [2.52, 1.454, -7.973], [1.256, 3.63, -7.97], [-0.002, 1.452, -6.426], [2.522, 1.455, -6.424], [-1.26, 3.63, -6.424], [1.263, 3.63, -6.421], [2.518, -0.002, -5.916], [-1.257, 2.18, -5.907], [1.259, 2.176, -5.915], [0.002, -0.001, -5.912], [2.516, -0.003, -4.371], [3.775, 2.179, -4.365], [5.036, -0.0, -4.37], [1.261, 2.182, -4.372], [1.259, 0.729, -3.856], [0.001, 2.905, -3.857], [3.776, 0.724, -3.856], [2.518, 2.909, -3.853], [1.259, 0.727, -2.313], [0.0, 2.907, -2.313], [3.777, 0.727, -2.313], [2.518, 2.907, -2.313], [2.518, 1.454, -1.799], [1.259, 3.634, -1.799], [0.0, 1.454, -1.799], [-1.259, 3.634, -1.799], [2.518, 1.454, -0.257], [1.259, 3.634, -0.257], [0.0, 1.454, -0.257], [-1.259, 3.634, -0.257], [-1.259, 2.18, 0.257], [-2.518, 4.361, 0.257], [1.259, 2.18, 0.257], [0.0, 4.361, 0.257], [-1.259, 2.18, 1.799], [-2.518, 4.361, 1.799], [1.259, 2.18, 1.799], [0.0, 4.361, 1.799], [0.0, 2.907, 2.313], [1.259, 0.727, 2.313], [2.518, 2.907, 2.313], [3.777, 0.727, 2.313], [-0.001, 2.907, 3.856], [1.262, 0.726, 3.855], [2.519, 2.905, 3.859], [3.782, 0.726, 3.854], [-1.258, 3.635, 4.368], [0.004, 1.454, 4.367], [2.523, 1.449, 4.365], [1.259, 3.634, 4.365], [2.517, 1.45, 5.915], [1.266, 3.634, 5.916], [-1.264, 3.631, 5.918], [0.004, 1.462, 5.91], [1.266, 2.184, 6.425], [3.772, 2.179, 6.421], [0.001, 0.007, 6.422], [2.518, -0.005, 6.422], [2.518, -0.001, 8.008], [-0.001, -0.01, 7.987], [-1.267, 2.183, 7.987], [1.265, 2.183, 7.989], [-0.002, 2.877, 8.473], [1.233, 0.74, 8.472], [3.802, 0.741, 8.471], [2.517, 2.906, 8.512], [2.524, -0.004, 10.304], [2.535, 2.897, 10.725], [0.017, 1.444, 10.688], [2.528, 1.424, 12.868], [-1.228, 3.64, 12.868], [1.246, 3.641, 12.858], [0.005, 1.451, 14.305], [2.519, 2.907, 15.095], [2.525, -0.004, 15.678], [-1.207, 2.151, 17.278], [0.008, 0.028, 17.281], [1.239, 2.161, 17.281], [2.522, -0.002, 18.865], [2.527, 2.903, 19.494], [0.015, 1.446, 20.122], [-1.22, 3.644, 21.707], [2.53, 1.416, 21.707], [1.226, 3.654, 21.71], [0.012, 1.448, 23.309], [2.536, 2.898, 23.894], [2.533, -0.008, 24.684]]}}, {"contact_face": "(10-10)", "contact_strains_percent": [1.7, -3.1], "area_angstrom2": 43.9, "formula": "C145Os20Zr12", "electron_barrier_eV": 3.95, "hole_barrier_eV": 1.35, "interface_energy_J_per_m2": 3.72, "rough_electron_barriers_at_the_semiconductors_upper_and_lower_faces_from_the_field_in_its_middle_eV": [3.87, 4.02], "k_mesh": [6, 4, 1], "largest_force_eV_per_angstrom": 0.138, "relaxation_settled": true, "thickest_mixed_layer_angstrom": 0.8, "contact_atoms": 32, "contact_atoms_over_3.6_angstrom_from_the_semiconductors": 20, "structure_from_the_learned_potential": {"lattice_angstrom": [[5.035, 0.0, 0.0], [0.0, 8.722, 0.0], [-1.931, -3.696, 31.756]], "species": ["Os", "Os", "Zr", "Zr", "Os", "C", "Zr", "Os", "Zr", "Os", "C", "C", "C", "C", "C", "C", "C", "C", "C", "C", "C", "C", "C", "C", "C", "C", "C", "C", "C", "C", "C", "C", "C", "C", "C", "C", "C", "C", "C", "C", "C", "C", "C", "C", "C", "C", "C", "C", "C", "C", "C", "C", "C", "C", "C", "C", "C", "C", "C", "C", "C", "C", "C", "C", "C", "C", "C", "C", "C", "C", "C", "C", "C", "C", "C", "C", "C", "C", "C", "C", "C", "C", "C", "C", "C", "C", "C", "C", "C", "C", "C", "C", "C", "C", "C", "C", "C", "C", "C", "C", "C", "C", "C", "C", "C", "C", "C", "C", "C", "C", "C", "C", "C", "C", "C", "C", "C", "C", "C", "C", "C", "C", "C", "C", "C", "C", "C", "C", "C", "C", "C", "C", "C", "C", "C", "C", "C", "C", "C", "C", "C", "C", "C", "C", "C", "C", "C", "C", "C", "C", "C", "C", "C", "C", "Os", "Zr", "Os", "Zr", "Os", "Zr", "Zr", "Os", "Os", "Os", "Os", "Os", "Os", "Zr", "Zr", "Os", "Os", "Zr", "Zr", "Os", "Os", "Os", "Os"], "cartesian_positions_angstrom": [[1.724, 3.653, -12.769], [4.276, 3.67, -12.542], [0.508, 0.996, -12.364], [0.412, 6.38, -12.318], [3.03, 8.012, -12.031], [4.551, 8.21, -10.936], [2.743, 5.473, -10.486], [0.571, 3.757, -10.431], [2.958, 1.778, -10.44], [1.213, 8.046, -10.133], [1.23, 5.039, -8.504], [0.012, 2.922, -8.486], [3.766, 0.751, -8.491], [2.503, 7.268, -8.478], [3.781, 5.084, -8.472], [1.252, 0.699, -8.447], [2.511, 2.907, -8.439], [0.038, 7.284, -8.431], [3.78, 8.014, -8.052], [5.028, 1.45, -8.023], [2.513, 5.801, -8.02], [5.035, 5.816, -8.019], [2.519, 1.444, -7.989], [3.778, 3.641, -7.982], [1.26, 3.621, -7.958], [1.262, 7.986, -7.899], [3.776, 8.0, -6.436], [0.002, 1.456, -6.424], [2.512, 5.813, -6.428], [0.0, 5.814, -6.426], [1.251, 3.63, -6.402], [3.776, 3.632, -6.416], [2.515, 1.463, -6.409], [1.266, 7.999, -6.367], [3.778, 6.548, -5.928], [2.517, 4.359, -5.916], [-0.005, 0.004, -5.908], [3.781, 2.182, -5.914], [-0.006, 4.363, -5.908], [1.254, 2.176, -5.897], [1.256, 6.537, -5.911], [2.525, 8.73, -5.899], [2.513, 4.363, -4.373], [5.033, -0.001, -4.366], [5.035, 4.362, -4.365], [3.777, 2.179, -4.369], [1.26, 6.54, -4.372], [1.26, 2.182, -4.358], [3.775, 6.54, -4.372], [2.524, 0.002, -4.363], [3.774, 5.085, -3.857], [1.258, 5.092, -3.855], [0.001, 7.262, -3.856], [3.777, 0.727, -3.851], [2.517, 7.268, -3.86], [1.26, 0.726, -3.858], [-0.0, 2.906, -3.854], [2.52, 2.91, -3.855], [3.777, 5.088, -2.313], [1.259, 5.088, -2.313], [0.0, 7.268, -2.313], [3.777, 0.727, -2.313], [2.518, 7.268, -2.313], [1.259, 0.727, -2.313], [0.0, 2.907, -2.313], [2.518, 2.907, -2.313], [0.0, 5.814, -1.799], [2.518, 5.814, -1.799], [1.259, 7.995, -1.799], [0.0, 1.454, -1.799], [3.777, 7.995, -1.799], [2.518, 1.454, -1.799], [1.259, 3.634, -1.799], [3.777, 3.634, -1.799], [0.0, 5.814, -0.257], [2.518, 5.814, -0.257], [1.259, 7.995, -0.257], [0.0, 1.454, -0.257], [3.777, 7.995, -0.257], [2.518, 1.454, -0.257], [1.259, 3.634, -0.257], [3.777, 3.634, -0.257], [1.259, 6.541, 0.257], [3.777, 6.541, 0.257], [2.518, 8.722, 0.257], [1.259, 2.18, 0.257], [0.0, 0.0, 0.257], [3.777, 2.18, 0.257], [2.518, 4.361, 0.257], [0.0, 4.361, 0.257], [1.259, 6.541, 1.799], [3.777, 6.541, 1.799], [2.518, 8.722, 1.799], [1.259, 2.18, 1.799], [0.0, 0.0, 1.799], [3.777, 2.18, 1.799], [2.518, 4.361, 1.799], [0.0, 4.361, 1.799], [2.518, 7.268, 2.313], [0.0, 7.268, 2.313], [3.777, 0.727, 2.313], [2.518, 2.907, 2.313], [1.259, 0.727, 2.313], [0.0, 2.907, 2.313], [3.777, 5.088, 2.313], [1.259, 5.088, 2.313], [2.511, 7.266, 3.854], [-0.002, 7.265, 3.857], [3.776, 0.722, 3.853], [2.516, 2.91, 3.853], [1.254, 0.725, 3.861], [-0.006, 2.902, 3.853], [3.769, 5.084, 3.857], [1.258, 5.089, 3.852], [3.769, 7.995, 4.369], [1.258, 7.994, 4.374], [1.253, 3.624, 4.365], [2.513, 5.82, 4.371], [3.776, 3.624, 4.364], [-0.006, 1.452, 4.371], [-0.002, 5.812, 4.362], [2.521, 1.452, 4.37], [3.762, 7.988, 5.91], [2.508, 5.809, 5.912], [1.256, 3.628, 5.904], [3.767, 3.633, 5.905], [-0.004, 1.458, 5.919], [5.034, 5.812, 5.901], [1.261, 7.983, 5.92], [2.514, 1.45, 5.929], [5.027, 8.716, 6.387], [2.51, 4.36, 6.398], [-0.004, 4.36, 6.395], [3.775, 6.534, 6.402], [3.769, 2.188, 6.442], [1.252, 6.529, 6.438], [1.256, 2.172, 6.434], [2.513, 8.72, 6.443], [0.007, 0.001, 7.928], [5.028, 4.368, 7.938], [2.496, 4.359, 7.941], [3.763, 6.544, 7.976], [1.254, 2.171, 8.023], [3.782, 2.196, 8.054], [1.265, 6.536, 8.05], [2.506, 8.7, 8.07], [3.763, 5.071, 8.399], [5.032, 7.272, 8.459], [3.786, 0.721, 8.472], [1.228, 0.714, 8.487], [1.24, 5.063, 8.458], [2.487, 2.932, 8.486], [2.527, 7.235, 8.501], [0.032, 2.954, 8.5], [4.909, 8.708, 10.149], [3.648, 6.157, 10.403], [1.11, 4.099, 10.383], [3.718, 2.664, 10.524], [3.563, -0.002, 12.067], [1.116, 1.526, 12.127], [1.117, 7.068, 12.184], [2.354, 4.353, 12.6], [4.931, 4.367, 12.635], [3.619, 6.504, 13.56], [3.61, 2.188, 13.569], [4.887, -0.014, 14.359], [2.288, -0.012, 14.412], [1.087, 5.905, 15.056], [1.078, 2.759, 15.024], [3.608, 4.34, 15.064], [1.098, -0.023, 16.643], [3.6, 7.135, 16.531], [3.592, 1.541, 16.562], [4.819, 4.328, 17.293], [2.337, 4.328, 17.253], [1.08, 6.525, 18.021], [1.031, 2.143, 18.042]]}, "structure_relaxed_in_r2scan": {"lattice_angstrom": [[5.035, 0.0, 0.0], [0.0, 8.722, 0.0], [-2.053, -3.546, 31.731]], "species": ["Os", "Os", "Zr", "Zr", "Os", "C", "Zr", "Os", "Zr", "Os", "C", "C", "C", "C", "C", "C", "C", "C", "C", "C", "C", "C", "C", "C", "C", "C", "C", "C", "C", "C", "C", "C", "C", "C", "C", "C", "C", "C", "C", "C", "C", "C", "C", "C", "C", "C", "C", "C", "C", "C", "C", "C", "C", "C", "C", "C", "C", "C", "C", "C", "C", "C", "C", "C", "C", "C", "C", "C", "C", "C", "C", "C", "C", "C", "C", "C", "C", "C", "C", "C", "C", "C", "C", "C", "C", "C", "C", "C", "C", "C", "C", "C", "C", "C", "C", "C", "C", "C", "C", "C", "C", "C", "C", "C", "C", "C", "C", "C", "C", "C", "C", "C", "C", "C", "C", "C", "C", "C", "C", "C", "C", "C", "C", "C", "C", "C", "C", "C", "C", "C", "C", "C", "C", "C", "C", "C", "C", "C", "C", "C", "C", "C", "C", "C", "C", "C", "C", "C", "C", "C", "C", "C", "C", "C", "Os", "Zr", "Os", "Zr", "Os", "Zr", "Zr", "Os", "Os", "Os", "Os", "Os", "Os", "Zr", "Zr", "Os", "Os", "Zr", "Zr", "Os", "Os", "Os", "Os"], "cartesian_positions_angstrom": [[1.773, 3.672, -12.868], [4.371, 3.663, -12.444], [0.595, 0.978, -12.406], [0.456, 6.369, -12.357], [3.068, 8.024, -12.037], [4.568, 8.187, -10.961], [2.752, 5.512, -10.466], [0.703, 3.722, -10.408], [3.073, 1.773, -10.422], [1.232, 8.069, -10.199], [1.226, 5.037, -8.503], [0.012, 2.925, -8.487], [3.772, 0.746, -8.482], [2.502, 7.276, -8.484], [3.778, 5.088, -8.482], [1.257, 0.695, -8.438], [2.485, 2.925, -8.454], [0.047, 7.289, -8.447], [3.785, 8.007, -8.068], [5.032, 1.452, -8.033], [2.509, 5.807, -8.019], [5.035, 5.817, -8.048], [2.511, 1.446, -7.996], [3.774, 3.64, -8.008], [1.248, 3.628, -7.931], [1.267, 7.991, -7.891], [3.78, 7.995, -6.44], [0.006, 1.459, -6.432], [2.508, 5.806, -6.429], [0.004, 5.816, -6.438], [1.257, 3.631, -6.398], [3.776, 3.632, -6.426], [2.514, 1.458, -6.409], [1.266, 7.994, -6.368], [3.776, 6.54, -5.942], [2.517, 4.356, -5.911], [-0.003, 0.005, -5.917], [3.778, 2.181, -5.923], [-0.002, 4.364, -5.916], [1.258, 2.18, -5.905], [1.259, 6.536, -5.91], [2.526, 8.722, -5.911], [2.521, 4.362, -4.365], [5.029, 0.002, -4.368], [5.033, 4.365, -4.368], [3.779, 2.182, -4.37], [1.259, 6.536, -4.364], [1.257, 2.178, -4.361], [3.777, 6.541, -4.379], [2.523, 0.002, -4.362], [3.777, 5.09, -3.856], [1.26, 5.086, -3.854], [-0.0, 7.268, -3.86], [3.776, 0.73, -3.854], [2.52, 7.266, -3.859], [1.256, 0.725, -3.856], [-0.0, 2.91, -3.856], [2.518, 2.906, -3.856], [3.777, 5.088, -2.313], [1.259, 5.088, -2.313], [0.0, 7.268, -2.313], [3.777, 0.727, -2.313], [2.518, 7.268, -2.313], [1.259, 0.727, -2.313], [0.0, 2.907, -2.313], [2.518, 2.907, -2.313], [0.0, 5.814, -1.799], [2.518, 5.814, -1.799], [1.259, 7.995, -1.799], [0.0, 1.454, -1.799], [3.777, 7.995, -1.799], [2.518, 1.454, -1.799], [1.259, 3.634, -1.799], [3.777, 3.634, -1.799], [0.0, 5.814, -0.257], [2.518, 5.814, -0.257], [1.259, 7.995, -0.257], [0.0, 1.454, -0.257], [3.777, 7.995, -0.257], [2.518, 1.454, -0.257], [1.259, 3.634, -0.257], [3.777, 3.634, -0.257], [1.259, 6.541, 0.257], [3.777, 6.541, 0.257], [2.518, 8.722, 0.257], [1.259, 2.18, 0.257], [0.0, 0.0, 0.257], [3.777, 2.18, 0.257], [2.518, 4.361, 0.257], [0.0, 4.361, 0.257], [1.259, 6.541, 1.799], [3.777, 6.541, 1.799], [2.518, 8.722, 1.799], [1.259, 2.18, 1.799], [0.0, 0.0, 1.799], [3.777, 2.18, 1.799], [2.518, 4.361, 1.799], [0.0, 4.361, 1.799], [2.518, 7.268, 2.313], [0.0, 7.268, 2.313], [3.777, 0.727, 2.313], [2.518, 2.907, 2.313], [1.259, 0.727, 2.313], [0.0, 2.907, 2.313], [3.777, 5.088, 2.313], [1.259, 5.088, 2.313], [2.52, 7.267, 3.855], [0.002, 7.27, 3.856], [3.774, 0.728, 3.86], [2.515, 2.904, 3.855], [1.259, 0.728, 3.862], [-0.004, 2.909, 3.853], [3.778, 5.089, 3.855], [1.261, 5.087, 3.853], [3.776, 7.996, 4.366], [1.264, 7.995, 4.368], [1.257, 3.631, 4.364], [2.518, 5.816, 4.366], [3.772, 3.631, 4.364], [-0.003, 1.458, 4.368], [0.004, 5.818, 4.362], [2.518, 1.453, 4.378], [3.773, 7.994, 5.92], [2.515, 5.815, 5.912], [1.255, 3.632, 5.905], [3.772, 3.635, 5.907], [0.001, 1.459, 5.922], [5.041, 5.815, 5.905], [1.265, 7.993, 5.924], [2.514, 1.454, 5.942], [5.035, 8.723, 6.387], [2.514, 4.361, 6.405], [-0.005, 4.362, 6.398], [3.782, 6.538, 6.405], [3.777, 2.186, 6.432], [1.26, 6.539, 6.432], [1.256, 2.182, 6.44], [2.52, 8.721, 6.443], [0.005, 0.004, 7.938], [5.03, 4.37, 7.936], [2.511, 4.364, 7.954], [3.774, 6.542, 7.98], [1.255, 2.181, 8.038], [3.779, 2.192, 8.047], [1.269, 6.531, 8.034], [2.514, 8.705, 8.082], [3.773, 5.072, 8.428], [5.049, 7.273, 8.455], [3.79, 0.721, 8.462], [1.242, 0.724, 8.48], [1.247, 5.065, 8.468], [2.492, 2.936, 8.49], [2.522, 7.24, 8.496], [0.027, 2.955, 8.492], [4.992, 8.734, 10.175], [3.678, 6.335, 10.381], [1.107, 4.23, 10.44], [3.727, 2.801, 10.491], [3.559, 0.175, 12.048], [1.128, 1.667, 12.148], [1.129, 7.22, 12.224], [2.338, 4.481, 12.576], [4.93, 4.522, 12.632], [3.624, 6.651, 13.571], [3.645, 2.394, 13.572], [4.876, 0.152, 14.35], [2.278, 0.142, 14.341], [1.048, 6.045, 15.063], [1.058, 2.912, 15.06], [3.559, 4.499, 15.046], [1.125, 0.139, 16.62], [3.568, 7.31, 16.51], [3.562, 1.672, 16.538], [4.772, 4.495, 17.283], [2.296, 4.491, 17.227], [1.045, 6.724, 18.023], [0.97, 2.299, 18.053]]}}], "notes_on_the_results": {"notes": ["the search could add or remove atoms at the chemical potentials given, as if from a reservoir, and the interface energy includes what that gained; had the two crystals been their only source, with pure elements left over, the same cells would give 3.68 J/m², or less if those elements reacted in turn"]}, "run_times": ["structure search with the learned potential PET-MAD, 2 runs (107 to 177 atoms): 792 to 988 s each on 16 vCPUs (AMD EPYC).", "r²SCAN relaxation in our DFT code, 2 runs (107 to 177 atoms): 589 to 602 s each on 16 vCPUs (Intel Xeon).", "r²SCAN single point in our DFT code (107 atoms): 309 s on 16 vCPUs (Intel Xeon).", "r²SCAN single point in our DFT code (177 atoms): 220 s on 16 vCPUs (Intel Xeon)."]}